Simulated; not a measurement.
{"formula": "CuHg2BS4", "space_group": "I-4", "property": "point defect", "of": {"defect": "Cu on Hg's site", "site": ["Hg", "2b", 0, 0, 0.5]}, "method": {"name": "r²SCAN supercell at one k-point, searched from several starting structures in PBEsol, corrected for its size, and set against HSE06's band edges", "program": "VASP 6.6.1, with our DFT code for the band edges and the permittivity, and pydefect 0.10.1 for the correction", "known_error": "This sort of defect wasn't checked systematically, but donors' levels deeper than 0.1 eV were 0.4 eV from measured ones on average, and anion vacancies' 0.6 eV, and localised holes were up to 0.8 eV too deep; formation energies were 0.5 eV off for Schottky and Frenkel pairs, nearly all in halides, and a like calculation of neutral oxygen vacancies was 0.8 eV off."}, "notes": ["Where Cu has a partly filled d or f shell, its levels are less sure, since r²SCAN misplaces such a shell.", "The remaining notes are on the crystal's structure and ground state.", "r²SCAN puts Cu's and Ag's filled d levels too high, so such a compound's gap is typically 0.6 to 1.1 eV too narrow, and can close."], "caution": "Some of these results are doubtful; see the notes after them.", "values": {"host_band_gap_eV": 1.25, "stable_charges": [0, -1], "further_charges_may_be_stable": true, "transition_levels": [{"charges": "0/-1", "above_valence_band_eV": null, "below_conduction_band_eV": null}], "formation_energy_with_fermi_level_at_valence_band_top_eV": {"0": null, "-1": 0.77, "-2": 2.65}, "formation_energy_with_fermi_level_in_mid_gap_eV": 0.14, "growth_for_these_energies": {"favours_the_defect": "most", "chemical_potentials_from_elements_at_0_K_eV": {"Cu": -0.35, "Hg": -0.12}, "in_equilibrium_with": ["the phases into which the crystal would decompose, in its place", "solid HgS from the Materials Project", "solid CuBS₂ from the Materials Project", "solid Cu₃BS₄ from Alexandria"]}, "opposite_growth": {"chemical_potentials_from_elements_at_0_K_eV": {"Cu": -0.29, "Hg": 0.0}, "in_equilibrium_with": ["the phases into which the crystal would decompose, in its place", "elemental Hg", "solid HgS from the Materials Project", "solid CuBS₂ from the Materials Project", "solid B₂S₃ from our own calculations"], "adds_to_formation_energy_eV": 0.06}, "unpaired_electrons": {"0": 1, "-1": 0}}, "structure": {"cell": {"a": 5.493, "c": 10.195}, "sites": [["Cu", "2a", 0, 0, 0], ["Hg", "2b", 0, 0, 0.5], ["Hg", "2c", 0, 0.5, 0.25], ["B", "2d", 0, 0.5, 0.75], ["S", "8g", 0.1786, 0.2794, 0.8638]], "relaxed_in": "r²SCAN", "starting_structure": "a calculated one from the Alexandria database"}, "ground_state": {"method": "r²SCAN", "program": "our DFT code", "energy_above_hull_meV_per_atom": 34, "magnetic_order": "none"}, "notes_on_the_results": {"notes": ["Charges from +1 to −3 were calculated, in a supercell of 48 atoms whose images lie 10.1 Å apart. There, at one mean-value k-point, away from Γ, VASP relaxed 16 defect structures with PBEsol, and then, with r²SCAN, the best at each charge that the defect held. A relaxation stops, often at its first step in the second functional, once it is predicted to gain under 4 meV more in the first or 8 meV in the second, and that gain is counted. One that runs out of steps may have up to 50 meV left. The size correction (after Kumagai and Oba) uses a static permittivity of 17.2 to 19.8 by axis, from our DFT code's perturbation theory with r²SCAN. That functional gives this crystal a direct gap of only 0.44 eV, so the permittivity is a rough one, from a coarse k-mesh that avoids the points of high symmetry. Of two sites it is on the one that is lowest at a charge of −1, by 0.23 eV in PBEsol. Its other charges were started only there, and on another site its levels may differ.", "Aligned by the mean electrostatic potential, HSE06's valence-band top lies 0.59 eV below r²SCAN's, and its conduction-band bottom 0.21 eV above r²SCAN's, whose gap is 0.45 eV with the supercell's settings. These values leave out spin–orbit coupling, which hardly changes the ground state's gap. Unless it is said below, a deep level stays put while those edges move, so its depth changes by that edge's shift.", "At the level (0/−1) the hole is localised on and around one Cu (one with 4 S neighbours), though it is at the point of spreading. Its energy is taken from the orbital that it empties, in the distorted cell with that orbital filled, since r²SCAN would spread it out, and moves with the valence-band top from r²SCAN to HSE06. In our tests holes that spread this far over their neighbours came out 0.2 to 0.3 eV too deep in a cell of the usual size. So this acceptor may really be shallow. It isn't known whether the defect can turn positive, since no starting structure put a second hole into the first one's distortion. It isn't clear whether one of its orbitals shifts with a band edge from r²SCAN to HSE06, which leaves its acceptor level (between 0.35 and 0.68 eV above the valence-band top) unsettled.", "At a charge of −1, it has 4 S at 2.34 Å, where Hg had 4 S at 2.55 Å. At a charge of 0 the defect has the localised hole. 33% of its orbital is on one Cu, with 25% in all on two more Cu and 14% in all on two S nearby. The first Cu's 4 bonds to S, of 2.34 Å, change by between −0.01 and +0.05 Å. Farther out, one Hg at 3.62 Å moves most, by 0.10 Å.", "These energies put the crystal 34 meV per atom above its competing phases of other formulas, so it is taken as level with them, which narrows the chemical potentials' range or fixes them.", "At a charge of 0 the defect can capture an electron from the conduction-band bottom, which frees 0.91 eV. Its luminescence isn't settled, since its level (0/−1) turns on whether one of its orbitals moves with a band edge, which is in doubt, so these numbers are only for information. The atoms then move, by 2.5 amu^½ Å in mass-weighted distance, and give 0.20 eV to phonons, so the emission peaks at 0.71 eV. Of that relaxation, 0.11 eV is the correction for the cell's size, mostly for the ions' polarisation beyond it. The motion and its forces are only those within the cell. By the forces that set off that motion, the phonons' mean energy is 42 meV, and so the Huang–Rhys factor is 4.8. That makes the band 0.21 eV wide at half its height in the cold, and 0.26 eV at 300 K. The two states' parabolas cross 0.63 eV up, which is the classical barrier to capture without light. Any error in HSE06's gap passes into these energies.", "These numbers aren't settled, and are only for information. With the Fermi level at the valence-band top, the formation energy came out at 0.42 eV at a charge of 0. Counted from the valence-band top, the runs put the level (0/−1) at 0.35 eV.", "With the Fermi level at the valence-band top, the formation energy is 4.68 eV at a charge of −3. By these runs that charge is never stable, and in a larger cell the defect may not keep it.", "With the Fermi level less than 0.49 eV below the conduction-band bottom its energy is below zero, so it would form until it had pushed the Fermi level back.", "At a charge of −2, where it isn't stable, the last carriers may be the band's own, which only so small a cell holds near the defect. Only the nearest neighbours are listed, so longer bonds may be left out."]}, "run_times": {"this_property": ["Our DFT code, HSE06 single point with band energies (8 atoms, 5×5×5 k-mesh, bands at 2 k-points): 1.9 min on 16 vCPUs (Intel Xeon).", "Our DFT code, r²SCAN single point with band energies (8 atoms, 128 k-points, bands at 4 k-points): 4 s on 4 vCPUs (AMD EPYC 9R45).", "Our DFT code, r²SCAN DFPT permittivity and Born charges with their ground state (8 atoms, 4×4×4 k-mesh): 3.5 min on 4 vCPUs (AMD EPYC 9R14).", "Our DFT code, r²SCAN DFPT Γ-point phonons with their ground state (8 atoms, 4×4×4 k-mesh): 15 min on 4 vCPUs (AMD EPYC 9R45).", "pydefect, finite-size charge corrections, 21 runs: 2 to 3 s each on 4 vCPUs, summing to 43 s.", "Its runs, timed or not, include those on the perfect crystal, and any on an element, but not those behind its hull of competing phases."]}}